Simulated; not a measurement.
{"material": "amorphous Al₂O₃ on monolayer WSe₂", "family": "amorphous insulators on monolayer channels", "design": {"channel": "WSe2", "host": "Al", "guest": null, "share": 0.4, "nitrogen": 0}, "what": "one periodic stack of amorphous Al₂O₃ and monolayer WSe₂, with two interfaces", "formula": "Al58W12H8O91Se24", "method": "A stack is periodic, with one perfect trigonal prismatic sheet of 12 formula units between the two faces of a film of the insulator. The film was melted and quenched alone by the learned potential PET-MAD, with every mass set to 25 u, and four hydrogens on each face, which extra anions balance (two H₂O in an oxide). Restraints kept it within 21 Å, the anions apart, and each hydrogen on an anion near its face. That potential, with D3's dispersion, laid the sheet on the film and set the stack's height. Then r²SCAN+rVV10 relaxed its atoms for up to about eight steps at Γ, and r²SCAN at one other k-point lined up the sheet and the film's middle by the potentials at their atoms. The insulator's edges are medians over 6 cells of the glass alone, which PET-MAD quenched and r²SCAN relaxed. They are from PBE0 with 1/ε∞ of exact exchange, in one snapshot of PET-MAD's zero-point and 300 K vibrations. The sheet is cut from the 2H crystal, as r²SCAN+rVV10 relaxes that. Its edges are the free sheet's in HSE06, each moved as spin–orbit coupling moves r²SCAN's. The code is our DFT code, but for the crystal, the spin–orbit shifts and the glass's ε∞, which are VASP's.", "check_against_measurements": {"summary": "This method failed its check, against 20 barriers for holes by photoemission on MoS₂ and WS₂ of one or more layers. A change of insulator was 1.31 eV off (root mean square), where 0.5 was allowed and predicting no change gives 1.28. The values were 1.0 eV off, and the worst, one each of TiO₂ and ZnO, 2.5 eV. Three changes of channel on silica were 0.95 eV off, against 0.57. Six conduction edges by internal photoemission were from 0.4 eV too low to 1.4 eV too high. These figures are from before hydrogen was tethered to the anions in the melt. The channel's gap, which the barrier for electrons subtracts, is unchecked, as are the density, the permittivity and the bonds.", "properties": {}}, "caveats": ["The barriers rest on the dipoles of the film's faces, which the potential and the assumed amount of hydrogen set, and the standard errors leave that out. The potential feels no long-range field, and nothing keeps a film unpolarised. So a stack's barriers are for the film's middle, between faces whose own can differ by 2 eV. An insulator that is grown on a sheet may meet it quite differently, and its screening of the sheet's gap isn't included.", "A stack has a gap if r²SCAN gives it over 0.3 eV at its one k-point. The others are averaged in, and the mean is unsound if they are the majority.", "By our own rule, a cell is partly crystallised if its cations' strongest Bragg peak is over half a perfect crystal's. Glassy ones have 0.15 to 0.4 of it, and some lie between.", "The hybrid's gaps of these glasses can miss those of real films by about 2 eV either way. Silica's is 9.9 eV against a measured 8.9 (Afanas'ev and Stesmans, 2000).", "The quick quench leaves defects in some films, such as molecules of water, or silicon with under four anions."], "this_stack": {"electron_barrier_ev": 1.072, "hole_barrier_ev": 4.415, "r2scan_gap_at_one_k_point_ev": 2.277}, "mean_of_all_stacks": {"electron_barrier_ev": 1.333, "hole_barrier_ev": 4.154, "percent_with_a_gap": 100.0}, "partly_crystallised": false, "strongest_bragg_peak_of_the_cations": 0.184, "closest_pair_across_without_hydrogen": {"atoms": "Se–O", "angstrom": 2.99}, "hydrogens_on_no_anion": 0, "quench_ps": 13.8, "structure_from_learned_potential": {"lattice_angstrom": [[11.424, 0.0, 0.0], [-5.712, 9.894, 0.0], [0.0, 0.0, 26.568]], "sites_fractional": [["W", 0.1692, 0.6736, 0.0582], ["Se", 0.8361, 0.3409, 0.9951], ["Se", 0.8367, 0.3394, 0.1205], ["W", 0.3388, 0.0071, 0.0587], ["Se", 0.0014, 0.674, 0.997], ["Se", 0.0027, 0.6734, 0.1214], ["W", 0.1705, 0.1749, 0.0578], ["Se", 0.8366, 0.8389, 0.9952], ["Se", 0.835, 0.8406, 0.1208], ["W", 0.3364, 0.5069, 0.0579], ["Se", 0.0036, 0.1731, 0.9945], ["Se", 0.0012, 0.1719, 0.1193], ["W", 0.5031, 0.8401, 0.0576], ["Se", 0.1696, 0.5072, 0.9952], ["Se", 0.1683, 0.5058, 0.1201], ["W", 0.5028, 0.3402, 0.0587], ["Se", 0.1714, 0.0063, 0.9972], ["Se", 0.1708, 0.0083, 0.1204], ["W", 0.6689, 0.6736, 0.0582], ["Se", 0.3378, 0.3409, 0.9957], ["Se", 0.3352, 0.3404, 0.121], ["W", 0.8349, 0.0054, 0.0571], ["Se", 0.5031, 0.6731, 0.995], ["Se", 0.5023, 0.6739, 0.1206], ["W", 0.6695, 0.1733, 0.0578], ["Se", 0.3356, 0.8399, 0.9953], ["Se", 0.3367, 0.8391, 0.1208], ["W", 0.8355, 0.5065, 0.0587], ["Se", 0.5028, 0.174, 0.9956], ["Se", 0.5044, 0.1738, 0.1212], ["W", 0.0017, 0.8397, 0.0591], ["Se", 0.6692, 0.5065, 0.9959], ["Se", 0.6693, 0.5075, 0.1212], ["W", 0.0024, 0.3396, 0.0573], ["Se", 0.6691, 0.0069, 0.9945], ["Se", 0.6697, 0.0064, 0.1201], ["O", 0.527, 0.8616, 0.6874], ["O", 0.6406, 0.8988, 0.452], ["O", 0.8609, 0.6495, 0.3979], ["Al", 0.3838, 0.1843, 0.6681], ["Al", 0.032, 0.5364, 0.8453], ["O", 0.4745, 0.427, 0.5489], ["O", 0.2928, 0.0872, 0.4602], ["Al", 0.6886, 0.7055, 0.6196], ["O", 0.0565, 0.9696, 0.8906], ["Al", 0.1499, 0.1375, 0.7416], ["O", 0.2906, 0.0755, 0.5737], ["O", 0.0181, 0.3116, 0.6645], ["O", 0.8261, 0.4282, 0.4894], ["O", 0.0283, 0.5236, 0.5916], ["O", 0.9136, 0.1427, 0.4551], ["O", 0.4028, 0.5434, 0.6681], ["Al", 0.7017, 0.9182, 0.7049], ["Al", 0.2011, 0.552, 0.5828], ["Al", 0.9453, 0.7205, 0.7882], ["Al", 0.8804, 0.9577, 0.7927], ["O", 0.5009, 0.0615, 0.7524], ["O", 0.8113, 0.4442, 0.6737], ["O", 0.3682, 0.0845, 0.3598], ["Al", 0.6588, 0.4009, 0.6427], ["Al", 0.8508, 0.1759, 0.671], ["O", 0.6762, 0.5753, 0.4672], ["O", 0.1753, 0.403, 0.428], ["Al", 0.0134, 0.232, 0.2764], ["Al", 0.3277, 0.3173, 0.8308], ["O", 0.3329, 0.287, 0.6345], ["Al", 0.199, 0.0003, 0.399], ["Al", 0.9292, 0.8269, 0.3805], ["Al", 0.1766, 0.6831, 0.3996], ["O", 0.9163, 0.8352, 0.8219], ["Al", 0.7459, 0.1293, 0.572], ["O", 0.9026, 0.2948, 0.294], ["O", 0.2304, 0.4196, 0.5989], ["O", 0.4874, 0.6149, 0.4856], ["O", 0.0442, 0.8878, 0.435], ["Al", 0.4172, 0.9602, 0.3763], ["Al", 0.8995, 0.9918, 0.6052], ["O", 0.5161, 0.0497, 0.43], ["O", 0.468, 0.0561, 0.5211], ["Al", 0.9045, 0.5291, 0.5467], ["Al", 0.8814, 0.2083, 0.8462], ["O", 0.7168, 0.1491, 0.5064], ["O", 0.9758, 0.0623, 0.2871], ["O", 0.4729, 0.8643, 0.3463], ["O", 0.0948, 0.79, 0.7542], ["Al", 0.9614, 0.8359, 0.4944], ["O", 0.7525, 0.4664, 0.5781], ["O", 0.8669, 0.3286, 0.4031], ["O", 0.0981, 0.8538, 0.642], ["O", 0.0999, 0.28, 0.3352], ["O", 0.233, 0.5733, 0.5173], ["O", 0.3341, 0.6913, 0.422], ["O", 0.1116, 0.5393, 0.3541], ["Al", 0.8413, 0.2826, 0.4659], ["Al", 0.9723, 0.8997, 0.284], ["O", 0.7107, 0.3443, 0.764], ["Al", 0.1256, 0.9792, 0.6021], ["O", 0.0789, 0.9512, 0.3413], ["O", 0.3281, 0.7054, 0.6141], ["O", 0.8108, 0.6351, 0.7442], ["Al", 0.6835, 0.6785, 0.737], ["O", 0.8496, 0.7558, 0.3176], ["Al", 0.22, 0.0967, 0.517], ["O", 0.8426, 0.8244, 0.5929], ["O", 0.1814, 0.6197, 0.8081], ["O", 0.4561, 0.7241, 0.842], ["O", 0.9268, 0.5619, 0.8033], ["O", 0.171, 0.2204, 0.5012], ["O", 0.5396, 0.5188, 0.7459], ["O", 0.1905, 0.158, 0.8048], ["Al", 0.9559, 0.4341, 0.6515], ["Al", 0.5054, 0.4631, 0.4837], ["O", 0.693, 0.7626, 0.6816], ["O", 0.6091, 0.5263, 0.6312], ["O", 0.7172, 0.8448, 0.767], ["O", 0.579, 0.9987, 0.5912], ["Al", 0.8558, 0.4942, 0.7393], ["O", 0.24, 0.8568, 0.3909], ["O", 0.0733, 0.0988, 0.6228], ["O", 0.4072, 0.3954, 0.427], ["O", 0.929, 0.6741, 0.5105], ["O", 0.172, 0.1515, 0.3968], ["O", 0.2406, 0.0705, 0.7079], ["Al", 0.4642, 0.1438, 0.4688], ["O", 0.2188, 0.3013, 0.7133], ["Al", 0.4971, 0.5121, 0.3749], ["O", 0.8533, 0.493, 0.3158], ["O", 0.9373, 0.0889, 0.8423], ["Al", 0.9246, 0.4152, 0.3471], ["O", 0.8845, 0.9639, 0.3818], ["O", 0.2821, 0.8126, 0.7052], ["Al", 0.4474, 0.9591, 0.7018], ["Al", 0.106, 0.1288, 0.8636], ["Al", 0.8301, 0.568, 0.457], ["O", 0.5866, 0.6887, 0.3939], ["Al", 0.4906, 0.8181, 0.5823], ["Al", 0.1671, 0.6704, 0.7451], ["O", 0.5582, 0.7152, 0.5895], ["O", 0.7512, 0.1083, 0.725], ["O", 0.0131, 0.8626, 0.2273], ["Al", 0.8147, 0.9779, 0.4383], ["Al", 0.3587, 0.4684, 0.7308], ["Al", 0.6476, 0.7231, 0.4586], ["O", 0.8031, 0.2483, 0.6208], ["Al", 0.3288, 0.6083, 0.8058], ["O", 0.3676, 0.5435, 0.3486], ["O", 0.5509, 0.2528, 0.5999], ["O", 0.3218, 0.6217, 0.7369], ["O", 0.4539, 0.8289, 0.5181], ["O", 0.9896, 0.372, 0.8575], ["O", 0.4693, 0.3153, 0.8119], ["O", 0.8038, 0.0126, 0.6512], ["Al", 0.7775, 0.5797, 0.3361], ["O", 0.5344, 0.3109, 0.695], ["Al", 0.3912, 0.6912, 0.6761], ["Al", 0.1678, 0.2833, 0.6456], ["O", 0.0626, 0.9617, 0.5371], ["O", 0.0276, 0.5363, 0.7119], ["O", 0.7229, 0.1423, 0.8266], ["Al", 0.5929, 0.3658, 0.5495], ["O", 0.4094, 0.0406, 0.6518], ["Al", 0.0395, 0.0969, 0.3528], ["O", 0.8853, 0.0969, 0.5588], ["Al", 0.0026, 0.196, 0.5115], ["O", 0.2371, 0.2748, 0.8879], ["Al", 0.4571, 0.7212, 0.3728], ["Al", 0.232, 0.2849, 0.4384], ["Al", 0.4554, 0.0748, 0.5865], ["Al", 0.381, 0.68, 0.4848], ["O", 0.9937, 0.3463, 0.5074], ["O", 0.3173, 0.4501, 0.799], ["O", 0.0949, 0.3176, 0.2236], ["O", 0.0676, 0.5949, 0.4477], ["Al", 0.1108, 0.4802, 0.4706], ["Al", 0.564, 0.3688, 0.7589], ["Al", 0.4264, 0.4607, 0.6122], ["Al", 0.1739, 0.8898, 0.6996], ["Al", 0.6657, 0.1656, 0.7699], ["O", 0.6038, 0.4804, 0.3421], ["Al", 0.5655, 0.9876, 0.4854], ["O", 0.5434, 0.313, 0.4866], ["O", 0.818, 0.8443, 0.4741], ["O", 0.0591, 0.65, 0.8934], ["O", 0.9762, 0.0314, 0.7397], ["Al", 0.1926, 0.4432, 0.3616], ["H", 0.0709, 0.9308, 0.2037], ["H", 0.8584, 0.3197, 0.2687], ["H", 0.1599, 0.3032, 0.2061], ["H", 0.4245, 0.1785, 0.3515], ["H", 0.5442, 0.7859, 0.8291], ["H", 0.121, 0.95, 0.9057], ["H", 0.9769, 0.8804, 0.8551], ["H", 0.1501, 0.7, 0.9057]]}, "structure_after_r2scan": {"lattice_angstrom": [[11.424, 0.0, 0.0], [-5.712, 9.894, 0.0], [0.0, 0.0, 26.568]], "sites_fractional": [["W", 0.1884, 0.698, 0.0611], ["Se", 0.8556, 0.3658, 0.9975], ["Se", 0.8566, 0.3643, 0.1236], ["W", 0.3576, 0.0315, 0.0613], ["Se", 0.0213, 0.6996, 0.9993], ["Se", 0.022, 0.6977, 0.1244], ["W", 0.1897, 0.1998, 0.0602], ["Se", 0.8554, 0.863, 0.9977], ["Se", 0.854, 0.8651, 0.1238], ["W", 0.3555, 0.5314, 0.0606], ["Se", 0.0222, 0.1977, 0.9968], ["Se", 0.0202, 0.1962, 0.122], ["W", 0.5219, 0.8642, 0.0604], ["Se", 0.1892, 0.5322, 0.9975], ["Se", 0.188, 0.5305, 0.1234], ["W", 0.5218, 0.3645, 0.0612], ["Se", 0.1907, 0.0313, 0.9992], ["Se", 0.1905, 0.0336, 0.1233], ["W", 0.6886, 0.698, 0.0609], ["Se", 0.3569, 0.3658, 0.9976], ["Se", 0.3548, 0.3651, 0.1238], ["W", 0.8546, 0.03, 0.0597], ["Se", 0.5223, 0.6976, 0.9976], ["Se", 0.5219, 0.6981, 0.1235], ["W", 0.6895, 0.1986, 0.0605], ["Se", 0.3549, 0.8644, 0.9979], ["Se", 0.3559, 0.8639, 0.1239], ["W", 0.8557, 0.5313, 0.0612], ["Se", 0.5223, 0.1985, 0.998], ["Se", 0.5238, 0.1985, 0.1239], ["W", 0.0212, 0.8647, 0.0617], ["Se", 0.6887, 0.5308, 0.9982], ["Se", 0.6888, 0.5315, 0.1239], ["W", 0.0221, 0.3647, 0.06], ["Se", 0.6881, 0.0313, 0.9972], ["Se", 0.6892, 0.0311, 0.123], ["O", 0.5224, 0.8548, 0.6867], ["O", 0.6354, 0.894, 0.4512], ["O", 0.8566, 0.6438, 0.3966], ["Al", 0.3789, 0.1777, 0.6676], ["Al", 0.027, 0.5295, 0.8443], ["O", 0.4683, 0.4209, 0.5479], ["O", 0.2879, 0.0809, 0.4597], ["Al", 0.6829, 0.6976, 0.6188], ["O", 0.0528, 0.9642, 0.8908], ["Al", 0.1461, 0.1321, 0.7416], ["O", 0.2847, 0.0669, 0.5728], ["O", 0.0137, 0.3052, 0.6638], ["O", 0.8217, 0.422, 0.4876], ["O", 0.024, 0.5175, 0.5904], ["O", 0.9102, 0.1371, 0.4543], ["O", 0.3982, 0.5355, 0.6672], ["Al", 0.6975, 0.9111, 0.7044], ["Al", 0.1968, 0.5455, 0.5823], ["Al", 0.9401, 0.7127, 0.7884], ["Al", 0.8769, 0.9505, 0.7923], ["O", 0.496, 0.0539, 0.7521], ["O", 0.8062, 0.4383, 0.6726], ["O", 0.3618, 0.0777, 0.3592], ["Al", 0.6538, 0.3943, 0.6419], ["Al", 0.8462, 0.1694, 0.6704], ["O", 0.6709, 0.5689, 0.4656], ["O", 0.1715, 0.3985, 0.4276], ["Al", 0.0156, 0.2292, 0.2759], ["Al", 0.324, 0.3124, 0.831], ["O", 0.3269, 0.2788, 0.6338], ["Al", 0.1938, 0.9944, 0.3987], ["Al", 0.9249, 0.8213, 0.3795], ["Al", 0.1712, 0.6774, 0.3994], ["O", 0.9145, 0.8298, 0.8219], ["Al", 0.7411, 0.1243, 0.5709], ["O", 0.9034, 0.2923, 0.2916], ["O", 0.2249, 0.4122, 0.5982], ["O", 0.4833, 0.6099, 0.4848], ["O", 0.0387, 0.8816, 0.4345], ["Al", 0.4115, 0.9544, 0.3753], ["Al", 0.8931, 0.9845, 0.6044], ["O", 0.51, 0.0433, 0.4292], ["O", 0.4646, 0.0519, 0.5203], ["Al", 0.8997, 0.5228, 0.5453], ["Al", 0.878, 0.2012, 0.8444], ["O", 0.7129, 0.1435, 0.5051], ["O", 0.9747, 0.0583, 0.2866], ["O", 0.466, 0.8583, 0.3448], ["O", 0.0884, 0.7823, 0.7534], ["Al", 0.9556, 0.8303, 0.4938], ["O", 0.7482, 0.4591, 0.5769], ["O", 0.8613, 0.3197, 0.4013], ["O", 0.0931, 0.8476, 0.6417], ["O", 0.0932, 0.2739, 0.3366], ["O", 0.2302, 0.5672, 0.517], ["O", 0.3301, 0.6866, 0.4213], ["O", 0.106, 0.5341, 0.3539], ["Al", 0.837, 0.2761, 0.4645], ["Al", 0.9733, 0.8968, 0.2832], ["O", 0.7059, 0.3375, 0.7628], ["Al", 0.1203, 0.9726, 0.6016], ["O", 0.0752, 0.9458, 0.3414], ["O", 0.3238, 0.6987, 0.6136], ["O", 0.8061, 0.629, 0.7438], ["Al", 0.6794, 0.6736, 0.737], ["O", 0.848, 0.7517, 0.3161], ["Al", 0.2151, 0.0907, 0.5164], ["O", 0.837, 0.8174, 0.5922], ["O", 0.177, 0.6157, 0.807], ["O", 0.4592, 0.7129, 0.8386], ["O", 0.9225, 0.5535, 0.8015], ["O", 0.166, 0.2145, 0.5003], ["O", 0.5357, 0.5127, 0.7448], ["O", 0.1868, 0.1532, 0.8048], ["Al", 0.9502, 0.4274, 0.6503], ["Al", 0.5, 0.4573, 0.4827], ["O", 0.6864, 0.7539, 0.6807], ["O", 0.603, 0.5182, 0.6295], ["O", 0.7163, 0.8404, 0.7653], ["O", 0.5751, 0.9936, 0.5903], ["Al", 0.8515, 0.4879, 0.7381], ["O", 0.2348, 0.851, 0.3909], ["O", 0.0672, 0.0917, 0.622], ["O", 0.4022, 0.3903, 0.4258], ["O", 0.9228, 0.668, 0.5093], ["O", 0.1674, 0.1457, 0.3963], ["O", 0.236, 0.0643, 0.7077], ["Al", 0.4599, 0.1386, 0.4677], ["O", 0.2145, 0.295, 0.713], ["Al", 0.4921, 0.5072, 0.3736], ["O", 0.8474, 0.4861, 0.315], ["O", 0.9335, 0.082, 0.8417], ["Al", 0.9195, 0.4081, 0.3455], ["O", 0.8796, 0.9576, 0.3813], ["O", 0.2771, 0.8084, 0.705], ["Al", 0.443, 0.9527, 0.7011], ["Al", 0.103, 0.1235, 0.864], ["Al", 0.8246, 0.5618, 0.4558], ["O", 0.5813, 0.6836, 0.3928], ["Al", 0.4862, 0.813, 0.5817], ["Al", 0.162, 0.664, 0.7438], ["O", 0.5538, 0.7102, 0.5889], ["O", 0.7463, 0.1026, 0.7242], ["O", 0.0244, 0.8623, 0.2285], ["Al", 0.8093, 0.9726, 0.4374], ["Al", 0.3551, 0.4621, 0.7302], ["Al", 0.6427, 0.7169, 0.4573], ["O", 0.8001, 0.2429, 0.6198], ["Al", 0.323, 0.6019, 0.8049], ["O", 0.3623, 0.5383, 0.3478], ["O", 0.5453, 0.2474, 0.599], ["O", 0.3161, 0.6149, 0.7356], ["O", 0.4494, 0.8238, 0.5175], ["O", 0.9869, 0.3649, 0.8545], ["O", 0.464, 0.3085, 0.8108], ["O", 0.7986, 0.0058, 0.6507], ["Al", 0.7739, 0.5756, 0.3345], ["O", 0.5295, 0.3046, 0.6943], ["Al", 0.3889, 0.684, 0.6752], ["Al", 0.1625, 0.276, 0.6452], ["O", 0.0573, 0.9563, 0.5363], ["O", 0.0234, 0.5295, 0.7104], ["O", 0.7183, 0.1353, 0.8258], ["Al", 0.5882, 0.3607, 0.5486], ["O", 0.4062, 0.0353, 0.6512], ["Al", 0.0343, 0.0914, 0.3527], ["O", 0.8795, 0.0901, 0.558], ["Al", 0.9977, 0.1897, 0.5109], ["O", 0.2341, 0.27, 0.8879], ["Al", 0.452, 0.7164, 0.3716], ["Al", 0.2271, 0.2796, 0.4376], ["Al", 0.4507, 0.0694, 0.5856], ["Al", 0.3772, 0.6752, 0.484], ["O", 0.9889, 0.34, 0.5066], ["O", 0.3143, 0.4453, 0.7984], ["O", 0.1142, 0.3259, 0.2281], ["O", 0.0645, 0.5892, 0.4479], ["Al", 0.1075, 0.4746, 0.4705], ["Al", 0.5599, 0.3634, 0.7582], ["Al", 0.42, 0.4522, 0.6113], ["Al", 0.1675, 0.8834, 0.6996], ["Al", 0.661, 0.1593, 0.769], ["O", 0.6002, 0.478, 0.3406], ["Al", 0.5605, 0.9824, 0.4848], ["O", 0.5379, 0.3075, 0.4857], ["O", 0.8122, 0.8382, 0.4731], ["O", 0.0428, 0.6406, 0.8913], ["O", 0.9732, 0.0259, 0.7393], ["Al", 0.1876, 0.4386, 0.3613], ["H", 0.0855, 0.9293, 0.2053], ["H", 0.8621, 0.318, 0.2654], ["H", 0.1775, 0.3113, 0.2095], ["H", 0.415, 0.1702, 0.3486], ["H", 0.4948, 0.8085, 0.8414], ["H", 0.115, 0.944, 0.9077], ["H", 0.9744, 0.8755, 0.856], ["H", 0.1247, 0.6837, 0.9106]]}, "definitions": "The barrier for holes is the channel's valence edge less the insulator's, and that for electrons is the insulator's conduction edge less the channel's. By our own rule, the glass's valence edge passes over one filled level for every 20 anions, which in oxides usually puts it 0.2 to 0.7 eV under the highest, and with nitrogen can put it further. Its conduction edge passes over up to as many empty levels that are spread over fewer than ten atoms.", "run_times": ["r²SCAN and HSE06 on the channel in our DFT code, 2 runs (3 to 12 atoms): 24 to 45 s each on 16 vCPUs (AMD EPYC, Intel Xeon).", "melt, quench and vibrations of the glass with PET-MAD, 6 runs (125 atoms): 1,840 to 2,189 s each on 4 vCPUs (Intel Xeon).", "r²SCAN relaxation of the glass in our DFT code, 6 runs (125 atoms): 111 to 282 s each on 16 vCPUs (AMD EPYC, Intel Xeon).", "levels of the glass in our DFT code, once with HSE06 and twice with dielectric-dependent PBE0, 6 runs (125 atoms): 141 to 354 s each on 16 vCPUs (AMD EPYC, Intel Xeon).", "melt and quench of the film with PET-MAD, 16 runs (157 atoms): 1,715 to 5,771 s each on 4 vCPUs (AMD EPYC).", "relaxation of the sheet on the film with PET-MAD and D3, 16 runs (193 atoms): 597 to 921 s each on 4 vCPUs (AMD EPYC).", "r²SCAN+rVV10 relaxation of the stack in our DFT code, 16 runs (193 atoms): 70 to 779 s each on 16 vCPUs (AMD EPYC, Intel Xeon)."]}